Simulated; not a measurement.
{"material": "β-Al₀.₇₅Ga₁.₂₅O₃/β-Al₁.₂₅Ga₀.₇₅O₃ on β-Al₀.₂₅Ga₁.₇₅O₃(001)", "family": "junctions of β-Ga₂O₃'s alloys", "design": {"substrate": "beta-Al0.25Ga1.75O3", "face": "001", "first": "beta-Al0.75Ga1.25O3", "second": "beta-Al1.25Ga0.75O3"}, "junction": "β-Al₀.₇₅Ga₁.₂₅O₃/β-Al₁.₂₅Ga₀.₇₅O₃ on β-Al₀.₂₅Ga₁.₇₅O₃(001)", "structure": "β-gallia", "substrate": "β-Al₀.₂₅Ga₁.₇₅O₃", "face": "(001)", "method": {"program": "dft", "version": "0.2.0 for most permittivities and relaxations of superlattices", "settings": "PAW at 520 eV. Each layer is relaxed in r²SCAN as a strained bulk crystal. Its band edges are those of a dielectric-dependent hybrid, which is PBE0 with its share of exact exchange set once to the inverse of the layer's electronic permittivity in r²SCAN. r²SCAN adds the shifts from a finer k-mesh and from spin–orbit coupling. The potentials at the atoms of an r²SCAN superlattice line up the two layers, whose middles are held while the interfaces relax, and the barriers are the mean of its two interfaces'."}, "check_against_measurements": {"summary": "The barrier for electrons was compared with 10 measured junctions of β-(Al,Ga)₂O₃ on β-Ga₂O₃ (Bhuiyan et al., 2020, 2021 and 2023; Wakabayashi et al., 2018), each a valence offset from photoemission plus measured gaps, with up to 52% Al, which was rounded to eighths. Its mean error was 0.07 eV in a value and 0.12 eV in a change between two junctions, but nine of the ten come from one laboratory and are uncertain by 0.15 to 0.2 eV, and four are on (100), which isn't offered here since its calculated value depends by up to 0.2 eV on where the alloy's cell is cut. The barrier for holes, on which the type of alignment rests, failed its check, and the face's effect, alloys with In or more Al, other substrates and the gaps are unchecked.", "properties": {"barrier for electrons": {"bar": "met", "least_change_taken_as_resolved": "0.2 eV"}}, "failed": {"barrier for holes": "an error in a change of 0.133 eV, against a bar of 0.06 and 0.125 for predicting no change"}}, "warnings": "An alloy is one small ordered cell, the interfaces are undoped, and the atoms don't vibrate. Whether a layer could be grown, or would relax its strain, separate or take another structure, is untested.", "definitions": "The barrier for electrons is the second layer's conduction edge less the first's, and that for holes is the first's valence edge less the second's. Of the four methods, the last is the result, and the only one that the check against measurements speaks of. The substrate only sets the lattice in the plane. Strain is positive under tension, against a lattice that in an alloy is interpolated linearly between calculated ones.", "barriers_from_the_first_layer_into_the_second_eV": {"r²SCAN": {"electrons": 0.427, "holes": -0.006}, "HSE06": {"electrons": 0.397, "holes": 0.015}, "dielectric-dependent hybrid": {"electrons": 0.464, "holes": 0.136}, "that hybrid with spin–orbit coupling": {"electrons": 0.464, "holes": 0.136}}, "calculated_alignment": "straddling (type I)", "layers": [{"material": "β-Al₀.₇₅Ga₁.₂₅O₃", "is_an_ordered_model_of_an_alloy": true, "strains_along_the_cell_vectors_in_the_plane_percent": [0.93, 1.07], "principal_strains_in_the_plane_percent": [0.93, 1.07], "strain_along_the_growth_percent": -0.66, "mean_bonds_A": {"Al–O": 1.946, "Ga–O": 1.997, "Ga–O in tetrahedra": 1.848}, "electronic_permittivity_r2scan": 3.46, "share_of_exact_exchange": 0.289, "orbitals_of_the_edges_r2scan": {"valence": {"O 2p": 0.985, "Ga 3d": 0.011}, "conduction": {"O 2s": 0.307, "O 2p": 0.051, "Al 3s": 0.134, "Ga 4s": 0.498, "Ga 4p": 0.008}}, "gap_eV": {"r²SCAN": 3.544, "HSE06": 4.673, "dielectric-dependent hybrid": 5.806, "that hybrid with spin–orbit coupling": 5.806}, "structure_before_relaxing_A": {"symbols": ["O", "O", "O", "O", "O", "O", "O", "O", "O", "O", "O", "O", "Al", "Al", "Al", "Ga", "Ga", "Ga", "Ga", "Ga"], "cell": [[12.198, 0.0, 0.0], [0.0, 3.023, 0.0], [-1.370238, 0.0, 5.536874]], "positions": [[1.861944, 0.0, 0.609056], [7.960944, 1.5115, 0.609056], [5.698057, 0.0, 1.422977], [11.797057, 1.5115, 1.422977], [9.488952, 0.0, 2.419614], [3.389952, 1.5115, 2.419614], [1.33881, 0.0, 3.11726], [7.43781, 1.5115, 3.11726], [5.129705, 0.0, 4.113897], [-0.969295, 1.5115, 4.113897], [8.965818, 0.0, 4.927818], [2.866818, 1.5115, 4.927818], [7.620425, 0.0, 1.738578], [1.521425, 1.5115, 1.738578], [3.207337, 0.0, 3.798295], [9.306337, 1.5115, 3.798295], [10.819281, 0.0, 1.135059], [4.720281, 1.5115, 1.135059], [0.008481, 0.0, 4.401815], [6.107481, 1.5115, 4.401815]]}, "structure_after_relaxing_A": {"symbols": ["O", "O", "O", "O", "O", "O", "O", "O", "O", "O", "O", "O", "Al", "Al", "Al", "Ga", "Ga", "Ga", "Ga", "Ga"], "cell": [[12.198, 0.0, 0.0], [0.0, 3.023, 0.0], [-1.417355, 0.0, 5.533383]], "positions": [[1.828494, 0.0, 0.662536], [7.874535, 1.5115, 0.625588], [5.727208, 0.0, 1.426603], [11.870607, 1.5115, 1.458036], [9.417502, 0.0, 2.373179], [3.338265, 1.5115, 2.413991], [1.36869, 0.0, 3.121095], [7.391303, 1.5115, 3.083273], [5.017239, 0.0, 4.080245], [-0.999421, 1.5115, 4.10624], [8.93953, 0.0, 4.946254], [2.86525, 1.5115, 4.882761], [7.575294, 0.0, 1.727102], [1.523508, 1.5115, 1.764478], [3.182155, 0.0, 3.777063], [9.277122, 1.5115, 3.789439], [10.853462, 0.0, 1.174566], [4.714555, 1.5115, 1.133474], [0.008525, 0.0, 4.410982], [6.032626, 1.5115, 4.376923]]}}, {"material": "β-Al₁.₂₅Ga₀.₇₅O₃", "is_an_ordered_model_of_an_alloy": true, "strains_along_the_cell_vectors_in_the_plane_percent": [1.86, 2.2], "principal_strains_in_the_plane_percent": [1.86, 2.2], "strain_along_the_growth_percent": -1.1, "mean_bonds_A": {"Al–O": 1.952, "Al–O in tetrahedra": 1.796, "Ga–O in tetrahedra": 1.849}, "electronic_permittivity_r2scan": 3.27, "share_of_exact_exchange": 0.306, "orbitals_of_the_edges_r2scan": {"valence": {"O 2p": 0.98, "Al 3p": 0.006, "Ga 4p": 0.007}, "conduction": {"O 2s": 0.305, "O 2p": 0.062, "Al 3s": 0.247, "Ga 4s": 0.377}}, "gap_eV": {"r²SCAN": 3.965, "HSE06": 5.086, "dielectric-dependent hybrid": 6.406, "that hybrid with spin–orbit coupling": 6.407}, "structure_before_relaxing_A": {"symbols": ["O", "O", "O", "O", "O", "O", "O", "O", "O", "O", "O", "O", "Al", "Al", "Al", "Al", "Al", "Ga", "Ga", "Ga"], "cell": [[12.198, 0.0, 0.0], [0.0, 3.023, 0.0], [-1.356136, 0.0, 5.455792]], "positions": [[1.863495, 0.0, 0.600137], [7.962495, 1.5115, 0.600137], [5.701681, 0.0, 1.402139], [11.800681, 1.5115, 1.402139], [9.495115, 0.0, 2.384181], [3.396115, 1.5115, 2.384181], [1.34675, 0.0, 3.071611], [7.44575, 1.5115, 3.071611], [5.140183, 0.0, 4.053654], [-0.958817, 1.5115, 4.053654], [8.978369, 0.0, 4.855655], [2.879369, 1.5115, 4.855655], [7.624853, 0.0, 1.713119], [1.525853, 1.5115, 1.713119], [3.217011, 0.0, 3.742673], [9.316011, 1.5115, 3.742673], [10.822172, 0.0, 1.118437], [4.723172, 1.5115, 1.118437], [0.019692, 0.0, 4.337355], [6.118692, 1.5115, 4.337355]]}, "structure_after_relaxing_A": {"symbols": ["O", "O", "O", "O", "O", "O", "O", "O", "O", "O", "O", "O", "Al", "Al", "Al", "Al", "Al", "Ga", "Ga", "Ga"], "cell": [[12.198, 0.0, 0.0], [0.0, 3.023, 0.0], [-1.424619, 0.0, 5.461456]], "positions": [[1.760746, 0.0, 0.641743], [7.90791, 1.5115, 0.625101], [5.767199, 0.0, 1.435273], [11.769643, 1.5115, 1.413314], [9.472149, 0.0, 2.343993], [3.313379, 1.5115, 2.370609], [1.329025, 0.0, 3.079949], [7.474878, 1.5115, 3.093376], [5.020346, 0.0, 4.022249], [-1.068435, 1.5115, 4.027453], [9.02043, 0.0, 4.876323], [2.867001, 1.5115, 4.829412], [7.634719, 0.0, 1.724742], [1.457033, 1.5115, 1.728372], [3.165473, 0.0, 3.724419], [9.287171, 1.5115, 3.753422], [10.83909, 0.0, 1.141029], [4.740585, 1.5115, 1.143721], [-0.067182, 0.0, 4.326753], [6.042652, 1.5115, 4.313305]]}}], "superlattice": {"thicknesses_A": {"β-Al₀.₇₅Ga₁.₂₅O₃": 13.8, "β-Al₁.₂₅Ga₀.₇₅O₃": 13.7}, "atoms_held": [1, 4, 7, 10, 13, 16, 19, 21, 23, 25, 26, 28, 31, 34, 37, 39, 41, 44, 46, 48, 51, 53, 54, 56, 58, 60, 63, 66, 69, 72, 75, 78, 80, 82, 85, 88, 91, 93, 95, 98], "structure_before_relaxing_A": {"symbols": ["O", "O", "O", "O", "O", "O", "O", "O", "O", "O", "O", "O", "O", "O", "O", "O", "O", "O", "O", "O", "O", "O", "O", "O", "O", "O", "O", "O", "O", "O", "Al", "Al", "Al", "Al", "Al", "Al", "Al", "Al", "Ga", "Ga", "Ga", "Ga", "Ga", "Ga", "Ga", "Ga", "Ga", "Ga", "Ga", "Ga", "O", "O", "O", "O", "O", "O", "O", "O", "O", "O", "O", "O", "O", "O", "O", "O", "O", "O", "O", "O", "O", "O", "O", "O", "O", "O", "O", "O", "O", "O", "Al", "Al", "Al", "Al", "Al", "Al", "Al", "Al", "Al", "Al", "Al", "Al", "Ga", "Ga", "Ga", "Ga", "Ga", "Ga", "Ga", "Ga"], "cell": [[12.198, 0.0, 0.0], [0.0, 3.023, 0.0], [5.093065, 0.0, 27.487097]], "positions": [[1.828494, 0.0, 0.662536], [12.609139, 0.0, 6.195919], [11.191784, 0.0, 11.729302], [7.874535, 1.5115, 0.625588], [6.45718, 1.5115, 6.158971], [5.039825, 1.5115, 11.692354], [5.727208, 0.0, 1.426603], [4.309853, 0.0, 6.959986], [2.892498, 0.0, 12.493369], [11.870607, 1.5115, 1.458036], [10.453252, 1.5115, 6.991419], [9.035897, 1.5115, 12.524802], [9.417502, 0.0, 2.373179], [8.000147, 0.0, 7.906562], [6.582792, 0.0, 13.439945], [3.338265, 1.5115, 2.413991], [1.92091, 1.5115, 7.947374], [12.701555, 1.5115, 13.480757], [1.36869, 0.0, 3.121095], [12.149335, 0.0, 8.654478], [7.391303, 1.5115, 3.083273], [5.973948, 1.5115, 8.616656], [5.017239, 0.0, 4.080245], [3.599884, 0.0, 9.613628], [11.198579, 1.5115, 4.10624], [9.781224, 1.5115, 9.639623], [8.93953, 0.0, 4.946254], [7.522175, 0.0, 10.479637], [2.86525, 1.5115, 4.882761], [13.645895, 1.5115, 10.416144], [7.575294, 0.0, 1.727102], [6.157939, 0.0, 7.260485], [4.740584, 0.0, 12.793868], [1.523508, 1.5115, 1.764478], [12.304153, 1.5115, 7.297861], [10.886798, 1.5115, 12.831244], [3.182155, 0.0, 3.777063], [1.7648, 0.0, 9.310446], [9.277122, 1.5115, 3.789439], [7.859767, 1.5115, 9.322822], [10.853462, 0.0, 1.174566], [9.436107, 0.0, 6.707949], [8.018752, 0.0, 12.241332], [4.714555, 1.5115, 1.133474], [3.2972, 1.5115, 6.666857], [14.077845, 1.5115, 12.20024], [12.206525, 0.0, 4.410982], [10.78917, 0.0, 9.944365], [6.032626, 1.5115, 4.376923], [4.615271, 1.5115, 9.910306], [9.703049, 0.0, 17.205929], [8.27843, 0.0, 22.667385], [3.652213, 1.5115, 17.189287], [14.425594, 1.5115, 22.650743], [13.709502, 0.0, 17.999459], [12.284883, 0.0, 23.460915], [7.513946, 1.5115, 17.9775], [6.089327, 1.5115, 23.438956], [5.216452, 0.0, 18.908179], [15.989833, 0.0, 24.369635], [11.255682, 1.5115, 18.934795], [9.831063, 1.5115, 24.396251], [10.695947, 0.0, 14.182679], [9.271328, 0.0, 19.644135], [7.846709, 0.0, 25.105591], [4.6438, 1.5115, 14.196106], [15.417181, 1.5115, 19.657562], [13.992562, 1.5115, 25.119018], [14.387268, 0.0, 15.124979], [12.962649, 0.0, 20.586435], [11.53803, 0.0, 26.047891], [8.298487, 1.5115, 15.130183], [6.873868, 1.5115, 20.591639], [5.449249, 1.5115, 26.053095], [6.189352, 0.0, 15.979053], [4.764733, 0.0, 21.440509], [15.538114, 0.0, 26.901965], [12.233923, 1.5115, 15.932142], [10.809304, 1.5115, 21.393598], [9.384685, 1.5115, 26.855054], [15.577022, 0.0, 18.288928], [14.152403, 0.0, 23.750384], [9.399336, 1.5115, 18.292558], [7.974717, 1.5115, 23.754014], [12.532395, 0.0, 14.827149], [11.107776, 0.0, 20.288605], [9.683157, 0.0, 25.750061], [6.456093, 1.5115, 14.856152], [5.031474, 1.5115, 20.317608], [15.804855, 1.5115, 25.779064], [6.583393, 0.0, 17.705215], [5.158774, 0.0, 23.166671], [12.682888, 1.5115, 17.707907], [11.258269, 1.5115, 23.169363], [9.29974, 0.0, 15.429483], [7.875121, 0.0, 20.890939], [6.450502, 0.0, 26.352395], [3.211574, 1.5115, 15.416035], [13.984955, 1.5115, 20.877491], [12.560336, 1.5115, 26.338947]]}, "structure_after_relaxing_A": {"symbols": ["O", "O", "O", "O", "O", "O", "O", "O", "O", "O", "O", "O", "O", "O", "O", "O", "O", "O", "O", "O", "O", "O", "O", "O", "O", "O", "O", "O", "O", "O", "Al", "Al", "Al", "Al", "Al", "Al", "Al", "Al", "Ga", "Ga", "Ga", "Ga", "Ga", "Ga", "Ga", "Ga", "Ga", "Ga", "Ga", "Ga", "O", "O", "O", "O", "O", "O", "O", "O", "O", "O", "O", "O", "O", "O", "O", "O", "O", "O", "O", "O", "O", "O", "O", "O", "O", "O", "O", "O", "O", "O", "Al", "Al", "Al", "Al", "Al", "Al", "Al", "Al", "Al", "Al", "Al", "Al", "Ga", "Ga", "Ga", "Ga", "Ga", "Ga", "Ga", "Ga"], "cell": [[12.198, 0.0, 0.0], [0.0, 3.023, 0.0], [5.093065, 0.0, 27.487097]], "positions": [[1.812648, 0.0, 0.66854], [12.609139, 0.0, 6.195919], [11.192133, 0.0, 11.720832], [7.889761, 1.5115, 0.637456], [6.45718, 1.5115, 6.158971], [5.05599, 1.5115, 11.700191], [5.73523, 0.0, 1.436186], [4.309853, 0.0, 6.959986], [2.917661, 0.0, 12.505675], [11.859169, 1.5115, 1.462478], [10.453252, 1.5115, 6.991419], [9.030221, 1.5115, 12.507972], [9.422906, 0.0, 2.368817], [8.000147, 0.0, 7.906562], [6.587239, 0.0, 13.483058], [3.335007, 1.5115, 2.416891], [1.92091, 1.5115, 7.947374], [12.700294, 1.5115, 13.466148], [1.367194, 0.0, 3.124718], [12.149335, 0.0, 8.654478], [7.395467, 1.5115, 3.088739], [5.973948, 1.5115, 8.616656], [5.017056, 0.0, 4.080419], [3.599884, 0.0, 9.613628], [11.199367, 1.5115, 4.112683], [9.781224, 1.5115, 9.639623], [8.93953, 0.0, 4.946254], [7.516173, 0.0, 10.481653], [2.86525, 1.5115, 4.882761], [13.65452, 1.5115, 10.4211], [7.582239, 0.0, 1.738841], [6.157939, 0.0, 7.260485], [4.775053, 0.0, 12.807083], [1.511922, 1.5115, 1.770373], [12.304153, 1.5115, 7.297861], [10.880433, 1.5115, 12.814661], [3.180605, 0.0, 3.777751], [1.7648, 0.0, 9.310446], [9.284546, 1.5115, 3.787912], [7.859767, 1.5115, 9.322822], [10.846287, 0.0, 1.145516], [9.436107, 0.0, 6.707949], [7.999702, 0.0, 12.250747], [4.719661, 1.5115, 1.149095], [3.2972, 1.5115, 6.666857], [14.095941, 1.5115, 12.202394], [12.206525, 0.0, 4.410982], [10.786036, 0.0, 9.939325], [6.032626, 1.5115, 4.376923], [4.618253, 1.5115, 9.915301], [9.69544, 0.0, 17.195924], [8.27843, 0.0, 22.667385], [3.649362, 1.5115, 17.189], [14.425594, 1.5115, 22.650743], [13.709502, 0.0, 17.999459], [12.2822, 0.0, 23.456266], [7.513946, 1.5115, 17.9775], [6.085734, 1.5115, 23.445029], [5.216452, 0.0, 18.908179], [15.991496, 0.0, 24.363383], [11.255682, 1.5115, 18.934795], [9.831279, 1.5115, 24.3976], [10.717045, 0.0, 14.175229], [9.271328, 0.0, 19.644135], [7.843767, 0.0, 25.110575], [4.618816, 1.5115, 14.185557], [15.417181, 1.5115, 19.657562], [13.986557, 1.5115, 25.107607], [14.386073, 0.0, 15.121782], [12.962649, 0.0, 20.586435], [11.541026, 0.0, 26.048185], [8.289882, 1.5115, 15.106671], [6.873868, 1.5115, 20.591639], [5.453676, 1.5115, 26.081418], [6.17342, 0.0, 15.990291], [4.764733, 0.0, 21.440509], [15.514307, 0.0, 26.850028], [12.240541, 1.5115, 15.930058], [10.809304, 1.5115, 21.393598], [9.380345, 1.5115, 26.855306], [15.577022, 0.0, 18.288928], [14.142334, 0.0, 23.748341], [9.399336, 1.5115, 18.292558], [7.973807, 1.5115, 23.759538], [12.540035, 0.0, 14.827982], [11.107776, 0.0, 20.288605], [9.68449, 0.0, 25.753347], [6.430657, 1.5115, 14.867682], [5.031474, 1.5115, 20.317608], [15.810812, 1.5115, 25.750066], [6.583813, 0.0, 17.710364], [5.158774, 0.0, 23.166671], [12.683591, 1.5115, 17.707207], [11.258269, 1.5115, 23.169363], [9.302749, 0.0, 15.410488], [7.875121, 0.0, 20.890939], [6.464685, 0.0, 26.383585], [3.203302, 1.5115, 15.416523], [13.984955, 1.5115, 20.877491], [12.56382, 1.5115, 26.34557]]}}, "run_times": ["r²SCAN relaxation of a strained layer in the DFT code, 2 runs (20 atoms): 33 to 44 s each on 16 vCPUs (AMD EPYC).", "r²SCAN bands and permittivity of a strained layer in the DFT code, 2 runs (20 atoms): 58 to 136 s each on 16 vCPUs (AMD EPYC, Intel Xeon).", "r²SCAN, HSE06, dielectric-dependent hybrid and spin–orbit levels of a strained layer in the DFT code, 2 runs (20 atoms): 87 to 90 s each on 16 vCPUs (AMD EPYC, Intel Xeon).", "r²SCAN relaxation of the superlattice (100 atoms): 62 s on 16 vCPUs (AMD EPYC)."]}